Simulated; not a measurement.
{"formula": "Ag4TiSe4", "space_group": "I-42m", "property": "spin–orbit splittings at the band edges", "method": {"name": "r²SCAN with spin–orbit coupling", "program": "dft", "known_error": "In our tests on 11 semiconductors with no atom heavier than tellurium, r²SCAN's split-off energies were typically 5% under the measured ones (in Carrier and Wei, arXiv:cond-mat/0403409), while its gaps are usually too narrow, and its spin splittings have had only one test against measurement (Sakano et al., arXiv:1205.3005)."}, "notes": ["The bands, and so the gap, were made self-consistent with spin–orbit coupling, with no atom moved.", "Coordinates of k are in the reciprocal axes of the conventional cell.", "The remaining notes are on the crystal's structure and ground state.", "r²SCAN+rVV10 puts Cu's and Ag's filled d levels too high, so such a compound's gap is typically 0.6 to 1.1 eV too narrow, and can close."], "values": {"r²SCAN_gap_without_the_coupling_eV": 1.3, "r²SCAN_gap_with_the_coupling_eV": 1.28, "valence_top_at": "near k = (0.48, 0.48, 0.07)", "conduction_bottom_at": "near k = (0.01, 0.01, 1)", "valence_spin_splitting_meV": 26, "valence_spin_splitting_coefficient_α_eV_Å": 0.44, "conduction_spin_splitting_meV": 1, "conduction_spin_splitting_coefficient_α_eV_Å": "under 0.05"}, "structure": {"cell": {"a": 6.206, "c": 11.346}, "sites": [["Ag", "4c", 0, 0.5, 0], ["Ag", "4e", 0, 0, 0.2792], ["Ti", "2a", 0, 0, 0], ["Se", "8i", 0.226, 0.226, 0.1256]], "relaxed_in": "r²SCAN+rVV10", "starting_structure": "a calculated one, made by putting other elements into a structure from the Materials Project or the Crystallography Open Database and relaxing it with the learned potential PET-OMat"}, "ground_state": {"method": "r²SCAN+rVV10", "program": "dft", "energy_above_hull_meV_per_atom": 61, "magnetic_order": "none"}, "notes_on_the_results": {"notes": ["Without the coupling, neither edge is a threefold level that lies clear of the other bands, so no split-off energy is given.", "Spins at the valence edge: the band's two branches lie 26 meV apart. The edge lies 0.050 Å⁻¹ from the zone-boundary point k = (0.5, 0.5, 0), where time reversal makes them meet, and 6.4 meV higher than the band there. Near that point they part by 2αk, with a linear coefficient α of 0.44 eV Å along [1 1 0] and next to nothing across it. The edge's offset is partly in a direction with less splitting, and parts the levels only as 0.032 Å⁻¹ would at the largest α. The spins keep mostly to one axis, along [1 −1 0]. Their component along it makes up 100% of their squared length, with each direction of k weighted by its splitting squared. The points that are equivalent to it, or nearly, have other axes, and over them all the share is 50%. Rashba's pattern makes up 46% of the spins' squared length, with the same weights.", "Spins at the conduction edge: the band's two branches lie 1.5 meV apart. The edge lies 0.015 Å⁻¹ from the zone-boundary point k = (0, 0, 1), where time reversal makes them meet, and under 1 meV lower than the band there. Near that point they have no splitting that is linear in k, or one with a coefficient under 0.05 eV Å. The fit gives about 0.049, which is too small to be resolved here."]}, "run_times": {"this_property": ["r²SCAN single point, 2 runs (9 atoms): 9 s (75 k-points) and 13 s (200 k-points) on 4 vCPUs (AMD EPYC).", "r²SCAN single point with band energies, 2 runs (9 atoms, 75 k-points): 20 s (bands at 50 k-points) and 21 s (bands at 40 k-points) on 4 vCPUs (AMD EPYC).", "r²SCAN+SOC single point with band energies (9 atoms, 75 k-points, with a search for the band edges over many further k-points): 35 s on 16 vCPUs (AMD EPYC).", "Together these used 14 vCPU-minutes."]}}